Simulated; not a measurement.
{"formula": "MnNi12Si3", "space_group": "P4/mmm", "property": "electric field gradients and quadrupole couplings", "method": {"name": "r²SCAN", "program": "our DFT code", "known_error": "In our tests on 74 crystals, none a known magnet or with a U, 83 quadrupole couplings lay typically 10% from the measured ones, but small ones can be far off, and in four salts with nearly degenerate d orbitals Fe's Mössbauer splittings were mostly 1.6 to 3 times too large."}, "notes": ["The gradients are for atoms at rest. Vzz is the tensor's principal value of largest size. A coupling is the size of eQVzz/h, for the isotope's tabulated quadrupole moment Q (Stone, IAEA, INDC(NDS)-0833, 2021). A site's number counts its element's sites in the structure's order.", "The gradients are those of the magnetic state, whose order, uneven filling of the orbitals or slight distortion can give a site a gradient or an asymmetry that the structure's symmetry forbids. Where it makes a site's atoms differ, the largest is given. An NQR line leaves out the hyperfine field of that order, which would split it.", "The remaining notes are on the crystal's structure and ground state.", "r²SCAN can give a metal moments that are too large, or that the real one lacks, and can choose the wrong order."], "caution": "Some of these results are doubtful; see the notes after them.", "structure": {"cell": {"a": 3.491, "c": 13.928}, "sites": [["Mn", "1a", 0, 0, 0], ["Ni", "1c", 0.5, 0.5, 0], ["Ni", "1d", 0.5, 0.5, 0.5], ["Ni", "2h", 0.5, 0.5, 0.2542], ["Ni", "4i", 0, 0.5, 0.1303], ["Ni", "4i", 0, 0.5, 0.3763], ["Si", "1b", 0, 0, 0.5], ["Si", "2g", 0, 0, 0.251]], "relaxed_in": "r²SCAN", "starting_structure": "a calculated one from the Alexandria database"}, "values": {"sites": {"Mn": {"Vzz_1e21_V_per_m2": 0.58, "asymmetry": 0.0, "Vzz_axis": "along c", "isotope": "55Mn", "quadrupole_coupling_size_MHz": 4.62, "highest_NQR_line_MHz": 1.38}, "Ni1": {"Vzz_1e21_V_per_m2": 2.05, "asymmetry": 0.0, "isotope": "61Ni", "quadrupole_coupling_size_MHz": 8.01, "highest_NQR_line_MHz": 4.01}, "Ni2": {"Vzz_1e21_V_per_m2": -4.9, "asymmetry": 0.0, "isotope": "61Ni", "quadrupole_coupling_size_MHz": 19.2, "highest_NQR_line_MHz": 9.6}, "Ni3": {"Vzz_1e21_V_per_m2": -3.91, "asymmetry": 0.0, "isotope": "61Ni", "quadrupole_coupling_size_MHz": 15.3, "highest_NQR_line_MHz": 7.67}, "Ni4": {"Vzz_1e21_V_per_m2": -0.99, "asymmetry": 0.07, "isotope": "61Ni", "quadrupole_coupling_size_MHz": 3.87, "highest_NQR_line_MHz": 1.94}, "Ni5": {"Vzz_1e21_V_per_m2": -4.57, "asymmetry": 0.04, "isotope": "61Ni", "quadrupole_coupling_size_MHz": 17.9, "highest_NQR_line_MHz": 8.96}, "Si1": {"Vzz_1e21_V_per_m2": 0.05, "asymmetry": 0.0}, "Si2": {"Vzz_1e21_V_per_m2": -0.15, "asymmetry": 0.0}}}, "ground_state": {"method": "r²SCAN", "program": "our DFT code", "energy_above_hull_meV_per_atom": 14, "magnetic_order": "ferromagnetic"}, "notes_on_the_results": {"notes": ["By Löwdin's projections, Mn's d orbitals hold 5.69 electrons, and dxy + dx²−y² − (dxz + dyz)/2 − dz² is +0.02, with z along the axis of Vzz. These counts move charge from anions to cations, so they compare only between sites with like neighbours, and to about 0.03 electron. A positive imbalance makes Vzz more positive, but uneven p orbitals, which aren't counted, often outweigh it.", "The gradient at Ni1, Ni2, Ni3, Ni4 and Ni5 is less sure than the known error says. In our repeats of gradients over 0.3 × 10²¹ V/m² that passed our other checks, our DFT code's and VASP's sizes differed by over a quarter at 17 of 48 sites of Ni and 12 of 44 of Ir, against 4% of all others.", "At Ni1, Ni2, Ni3, Ni4, Ni5, Si1 and Si2, a coarser mesh of k-points may change the gradient by up to a quarter, or by 0.04 × 10²¹ V/m² where it is small."]}, "run_times": {"this_property": ["Our DFT code, r²SCAN single point with electric field gradients, 2 runs (16 atoms, spin-polarised): 50 s (512 k-points) and 2.0 min (1,176 k-points) on 16 vCPUs.", "Our DFT code, r²SCAN single point (16 atoms, 1,568 k-points, spin-polarised): 2.2 min on 16 vCPUs (AMD EPYC).", "Together these used 80 vCPU-minutes."]}}